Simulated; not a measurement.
{"formula": "NiRh2Cu", "space_group": "I-4m2", "property": "magnetocrystalline anisotropy and orbital moments", "method": {"name": "r²SCAN with spin–orbit coupling, in the projected form, by second variation, summed by tetrahedra", "program": "dft", "known_error": "On 20 ferromagnetic metals in our tests, given their measured structures and orders, it had the measured easy direction for 16 and the anisotropy constant within a factor of two for 10, but another order can reverse its sign. r²SCAN has no unique form for spins that can tilt. On 60 random magnets with small cells, in the DFT code but with smearing, older PAW data and coarser k-meshes, the spin–orbit part in its multicollinear form, which we trust less, differed from the projected form's by a median of 21%, and had the other sign for 6. In the projected form, second variation came within 10% of self-consistent runs for 56 of the 58 of those that had both."}, "notes": ["In the calculated order, spins are opposed in half of the Ni–Ni pairs at 3.65 Å and in half at 4.53 Å. The real crystal's pattern can be another.", "The anisotropy is for 0 K, and includes the dipolar energy. We haven't tested the orbital moments against measurements."], "caution": "Some of these results are doubtful; see the notes after them.", "values": {"anisotropy_constant_MJ_per_m3": 0.025, "anisotropy_energy_meV_per_magnetic_atom": 0.0079, "easy_axis": "[0.22 0 1]", "hard_axis": "[1 0 −0.05]", "direction_is_clear_of_the_k_point_error": true, "orbital_moments_μB": {"spins along [0.22 0 1]": {"Ni": 0.037}, "spins along b": {"Ni": 0.026}}}, "structure": {"cell": {"a": 3.654, "c": 7.453}, "sites": [["Ni", "2a", 0, 0, 0], ["Rh", "2b", 0, 0, 0.5], ["Rh", "2c", 0, 0.5, 0.25], ["Cu", "2d", 0, 0.5, 0.75]], "relaxed_in": "r²SCAN", "starting_structure": "a calculated one from the Alexandria database"}, "ground_state": {"method": "r²SCAN", "program": "dft", "energy_above_hull_meV_per_atom": 52, "magnetic_order": "antiferromagnetic", "kind_of_order_is_decided_in_this_method": false}, "notes_on_the_results": {"notes": ["Spin–orbit coupling is added to the collinear state by second variation. In r²SCAN the spin moments within atomic spheres are Ni ±0.42 μB.", "The easiest direction is [0.22 0 1]. Spins along b cost 0.0079 meV per magnetic atom more, and along [1 0 −0.05], the hardest, 0.0269. The barrier between the first two is K = 0.0253 MJ/m³, to within about 0.0094 from the k-points and how they are summed. The order has less symmetry than the crystal, and this is for the domain whose spins are reversed by the shortest step along a and kept by that along b.", "In meV per magnetic atom, the energy along b less that along [0.22 0 1] is made of +0.0025 from spin–orbit coupling in second variation with smearing, +0.0056 from removing the smearing and −0.0002 from the dipolar fields between the atoms (without a sample's shape). Half the change in each element's spin–orbit energy is Ni +0.0059, Rh +0.0026, Cu −0.0051. That splits what two elements cause together equally between them, and would add up to the first part if second order were exact. The shares leave out what removing the smearing adds, so they are at best a rough guide to which element causes the anisotropy.", "Orbital moments are means over a site's atoms, projected on orthogonalised (Löwdin) atomic orbitals, in second variation, and positive where parallel to the atom's spin.", "The elements' parts nearly cancel, so second variation may be far off a self-consistent result.", "The dipolar part is summed over the spin density of the run without spin–orbit coupling. It leaves out each atom's field on itself, taking an atom to be all the points that lie nearest to it.", "In its projected form, r²SCAN sees the spin density only along the direction that is being tested, so a tilt of the spins away from that direction has no exchange field.", "The finest k-mesh has 3,600 points. The directions' energies are summed on it by tetrahedra, which have no smearing but converge more slowly with the k-mesh. The density, the spin and orbital moments and the elements' shares have a Gaussian smearing of 0.1 eV. The PAW data and the cutoff, of 528 eV, are the defaults of the DFT code.", "The remaining notes are on the crystal's structure and ground state.", "The magnetic order is undecided, since the lowest states are too close to rank with confidence. Only some starts reach its moments, and DFT often gives such a metal moments that the real one lacks, so this one's may not be real."]}, "run_times": {"this_property": ["r²SCAN single point (8 atoms, 450 k-points, spin-polarised): 24 s on 8 vCPUs (Intel Xeon).", "NumPy and SciPy, dipolar sum over the spin density: 2 s on 8 vCPUs (Intel Xeon).", "r²SCAN single point with force-theorem magnetic anisotropy, continued from the converged state (8 atoms, 450 k-points, 3,600-point k-mesh for the non-self-consistent bands, spin-polarised): 8.5 min on 8 vCPUs (Intel Xeon).", "Together these used 71 vCPU-minutes."]}}